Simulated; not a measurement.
{"formula": "BiTa3O9", "space_group": "P2_1/m", "property": "point defect", "of": {"defect": "O vacancy", "site": ["O", "2e", 0.087, 0.25, 0.9838]}, "method": {"name": "DD-RSH-CAM supercell at one k-point, with the atoms held where r²SCAN left them after a search in PBEsol, and corrected for its size", "program": "VASP 6.6.1, with our DFT code for the band gap and the permittivities, and pydefect 0.10.1 for the correction", "known_error": "Seven anion vacancies' levels were 0.2 eV from measured ones on average."}, "notes": ["The remaining notes are on the crystal's structure and ground state.", "With spin–orbit coupling a gap in r²SCAN is usually too narrow, so it needn't be nearer the real one than the gap without."], "caution": "Some of these results are doubtful; see the notes after them.", "values": {"host_band_gap_eV": 5.04, "stable_charges": [2, 1, 0], "further_charges_may_be_stable": true, "transition_levels": [{"charges": "+2/+1", "above_valence_band_eV": 4.84, "below_conduction_band_eV": 0.2}, {"charges": "+1/0", "above_valence_band_eV": null, "below_conduction_band_eV": null}]}, "structure": {"cell": {"a": 5.393, "b": 7.545, "c": 8.25, "beta": 92.55}, "sites": [["Bi", "2e", 0.0409, 0.25, 0.438], ["Ta", "2a", 0, 0, 0], ["Ta", "4f", 0.4729, 0.0062, 0.6995], ["O", "2e", 0.087, 0.25, 0.9838], ["O", "2e", 0.3518, 0.25, 0.6601], ["O", "2e", 0.435, 0.25, 0.3122], ["O", "4f", 0.1573, 0.5563, 0.789], ["O", "4f", 0.2664, 0.537, 0.4681], ["O", "4f", 0.3176, 0.55, 0.1228]], "relaxed_in": "r²SCAN", "starting_structure": "a calculated one from the Alexandria database"}, "ground_state": {"method": "r²SCAN", "program": "our DFT code", "energy_above_hull_meV_per_atom": 11, "magnetic_order": "none"}, "notes_on_the_results": {"notes": ["By its imaginary polar vibration the perfect crystal would distort at 0 K, and these numbers are for the undistorted form.", "Charges from +2 to 0 were calculated, in a supercell of 104 atoms whose images lie 11.2 Å apart. There, at one mean-value k-point, away from Γ, VASP relaxed seven defect structures with PBEsol, and then, with r²SCAN, the best at each charge that the defect held. A relaxation stops, often at its first step in the second functional, once it is predicted to gain under 4 meV more in the first or 8 meV in the second, and that gain is counted. One that runs out of steps may have up to 50 meV left. The size correction (after Kumagai and Oba) uses a static permittivity taken as 45 to over 200 by axis. In our DFT code's perturbation theory with r²SCAN a polar vibration is imaginary, at 64i cm⁻¹, so the crystal has no static permittivity of its own, and that vibration is taken as real and very soft. Of three sites it is on the one that is lowest at a charge of +2, by 0.90 and 1.21 eV in PBEsol. Its other charges were started only there, and on another site its levels may differ. Of the six sites that O has, only three were calculated.", "VASP then ran DD-RSH-CAM on two of the defect's structures and on the perfect cell, with the atoms held. Those are the states that were stable in r²SCAN or might become so, and the hybrid hasn't tested any other charge. The valence-band top is the perfect cell's highest level, moved by r²SCAN's step from its k-point to the true top, and the gap of 5.0 eV is DD-RSH-CAM's by our DFT code. These values leave out spin–orbit coupling, which narrows the ground state's gap by 0.20 eV. DD-RSH-CAM's share of exact exchange falls from 100% at short range to 18% at long range, which is the inverse of the crystal's electronic permittivity, and is half way between at 0.4 Å. Where a band edge is made of d levels whose shell isn't full, DD-RSH-CAM's gap can be far too wide: by 1 to 3 eV in the monoxides from MnO to NiO (Liu et al., 2020, J. Phys.: Condens. Matter 32, 015502). In our tests it is 0.7 eV too wide in TiO₂, whose shell is empty, and in LiCoO₂, whose cobalt has no moment, it is 6.5 eV where HSE06 gives 4.2.", "As the Fermi level rises through the gap, the defect's charge goes from +2 to +1, then 0. (+2/+1) lies 4.84 eV above the valence-band top and 0.20 eV below the conduction-band bottom. (+1/0) isn't settled: at a charge of 0, a further electron may well be held like the one before it, but this method can't show by how much. It isn't known whether the defect can turn negative.", "Counting from the valence-band top, the study from r²SCAN's energies, in HSE06's gap of 4.3 eV, has (+2/+1) at 4.20 eV; (+1/0) not settled. That puts (+2/+1) 0.05 eV below HSE06's conduction-band bottom. That study's energy at a charge of +1 isn't plain r²SCAN's, whose self-interaction tends to spread a carrier. The trapped electron's energy is taken from its orbital, as calculated in the same structure without that carrier. Not all of that study's levels are settled.", "At a charge of +2, its 2 nearest Ta (at first 1.95 Å away) move about 0.35 Å outwards. At a charge of +1, with one unpaired electron and 41% of the atoms' spin on one Ta, its 2 nearest Ta (at first 1.95 Å away) move about 0.35 Å outwards.", "The remaining notes are on the crystal's structure and ground state.", "Without spin–orbit coupling, a wide gap in r²SCAN of an oxide of Bi is typically within about 10% of the measured edge of absorption."]}, "run_times": {"this_property": ["Our DFT code, r²SCAN DFPT permittivity and Born charges with their ground state (26 atoms, 24 k-points, further k-points of its own for the field's response): 36 s on 16 vCPUs (AMD EPYC).", "Our DFT code, RPA@r²SCAN dielectric matrix at one q-point with its ground state (26 atoms, 2 k-points, 1,399 empty bands, 150 eV screening cutoff): 38 s on 16 vCPUs (AMD EPYC).", "Our DFT code, DD-RSH-CAM single point (26 atoms, 16 k-points): 90 s on 16 vCPUs (AMD EPYC).", "Our DFT code, DD-RSH-CAM's screened stand-in single point with band energies (26 atoms, 16 k-points, bands at 3 k-points): 1.9 min on 16 vCPUs (AMD EPYC).", "Our DFT code, HSE06 single point with band energies (26 atoms, 16 k-points, bands at 3 k-points): 1.7 min on 16 vCPUs (AMD EPYC).", "Our DFT code, r²SCAN single point with band energies (26 atoms, 60 k-points, bands at 4 k-points): 9 s on 16 vCPUs (AMD EPYC).", "Our DFT code, r²SCAN DFPT Γ-point phonons, permittivity and Born charges with their ground state (26 atoms, 24 k-points, further k-points of its own for the field's response): 83 s on 16 vCPUs (AMD EPYC).", "pydefect, finite-size charge corrections, 11 runs: 2 to 11 s each on 4 vCPUs (AMD EPYC), summing to 37 s.", "Its runs, timed or not, include those on the perfect crystal, and the semilocal search for the defect's structures."]}}